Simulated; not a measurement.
{"formula": "V17Mn3Si12", "space_group": "Amm2", "property": "plasma frequency and Fermi velocity", "method": {"name": "r²SCAN", "program": "The DFT code and BoltzTraP2 26.3.1", "known_error": "In our tests on 28 metals, its plasma frequencies missed the measured ones by 13% in the median and were mostly too high, most of all in the magnets Fe and FeSn, at 1.7 and 2.6 times the measured."}, "notes": ["BoltzTraP2 interpolated the bands from 648 irreducible k-points. The sums over the Fermi surface are at 300 K, without spin–orbit coupling. The plasma frequency is Drude's, unscreened. All electrons are taken to have one mean free path λ, which isn't calculated. Correlations that make electrons heavier are left out.", "These are the figures of the magnetic order that is given, and can change much with that order.", "The remaining notes are on the crystal's structure and ground state.", "r²SCAN can give a metal moments that are too large, or that the real one lacks, and can choose the wrong order."], "values": {"plasma_frequency_eV": 1.84, "rms_fermi_velocity_1e5_m_per_s": 1.74, "resistivity_times_mean_free_path_1e-16_ohm_m2": 28.3, "lowest_plasma_frequency_eV": 1.69, "highest_plasma_frequency_eV": 2.05, "resistivity_times_mean_free_path_along_best_axis_1e-16_ohm_m2": 24.4, "resistivity_times_mean_free_path_along_worst_axis_1e-16_ohm_m2": 32.8, "spin_polarisation_of_current_percent": -10}, "structure": {"cell": {"a": 13.14, "b": 13.142, "c": 4.702}, "sites": [["V", "2a", 0, 0, 0], ["V", "8f", 0.1001, 0.1758, 0.2484], ["V", "8f", 0.177, 0.0994, 0.7527], ["V", "8f", 0.3237, 0.0999, 0.2511], ["V", "8f", 0.4008, 0.1775, 0.7521], ["Mn", "2a", 0, 0, 0.5002], ["Mn", "2b", 0.5, 0, 0.5017], ["Mn", "2b", 0.5, 0, 1.0019], ["Si", "4c", 0.1648, 0, 0.2538], ["Si", "4c", 0.3389, 0, 0.7523], ["Si", "4d", 0, 0.1648, 0.7456], ["Si", "4e", 0.5, 0.1606, 0.252], ["Si", "8f", 0.2503, 0.2497, 0.5011]], "relaxed_in": "r²SCAN", "starting_structure": "a calculated one from the Materials Project"}, "ground_state": {"method": "r²SCAN", "program": "dft", "energy_above_hull_meV_per_atom": 6, "magnetic_order": "ferrimagnetic"}, "notes_on_the_results": {"notes": ["The plasma frequency is 2.05 eV along c, 1.76 along b and 1.69 along a, with a root mean square of 1.84.", "The resistivity times λ is 24.4 × 10⁻¹⁶ Ω m² along c, 28.9 along b and 32.8 along a, with a harmonic mean of 28.3.", "The mean plasma frequency is 1.24 eV for the majority spin and 1.36 eV for the minority spin, which add in squares. In these sums the two spins have 0.31 and 0.24 states per eV and atom, with root-mean-square velocities of 1.56 and 1.94 × 10⁵ m/s. With one relaxation time, the current's spin polarisation is 10%, in favour of the minority spin."]}, "run_times": {"this_property": ["r²SCAN single point with band energies, 12 runs (32 atoms, 288 k-points, spin-polarised): from 2.2 min (bands at 160 k-points) to 5.9 min (bands at 40 k-points) on 16 vCPUs, summing to 39 min.", "BoltzTraP2, band interpolation and Boltzmann transport, 4 runs (32 atoms): from 4 s (32 bands, 40 irreducible k-points) to 10 s (32 bands, 648 irreducible k-points) on 4 vCPUs, summing to 23 s.", "Together these used 11 vCPU-hours."]}}